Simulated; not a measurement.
{"formula": "KLiO", "space_group": "Cmce", "property": "band gap under pressure", "method": {"name": "r²SCAN, from cells of slightly less and more volume with the shape and atoms relaxed, at 0 K", "program": "dft", "known_error": "In our tests of r²SCAN on nine mostly stiff crystals without moments, the gap's dE/d ln V was on average 1.0 eV from the measured one and its dE/dP 7 meV per GPa, though a soft crystal's error per GPa can be many times that."}, "notes": ["The remaining notes are on the crystal's structure and ground state.", "The gap in r²SCAN is typically 20 to 30% too narrow, by our tests."], "values": {"gap_slope_with_pressure_meV_per_GPa": 192, "gap_slope_with_log_volume_eV": -6.55, "least_direct_gap_slope_with_log_volume_eV": -6.55, "hydrostatic_bulk_modulus_GPa": 34.2}, "structure": {"cell": {"a": 8.586, "b": 6.357, "c": 6.392}, "sites": [["K", "8d", 0.1771, 0, 0], ["Li", "8f", 0, 0.1249, 0.3739], ["O", "8f", 0, 0.1699, 0.6668]], "relaxed_in": "r²SCAN", "starting_structure": "a calculated one from the Materials Project"}, "ground_state": {"method": "r²SCAN", "program": "dft", "energy_above_hull_meV_per_atom": 8, "band_gap_eV": 3.25, "magnetic_order": "none"}, "notes_on_the_results": {"notes": ["With 2% less and more volume (steps of 0.02 in ln V), and the shape and atoms relaxed, the pressure changes by +0.73 and −0.64 GPa, which is a bulk modulus of 34.2 GPa. Each 1% of volume changes a by 0.64%, b by 0.18% and c by 0.18%.", "The r²SCAN gap changes by +133 meV when squeezed and by −129 meV when stretched, so dE/d ln V is −6.55 eV and dE/dP is 191.6 meV per GPa.", "The gap stays direct, so the least direct gap has nearly the same slope."]}, "run_times": {"this_property": ["r²SCAN relaxation in a fixed cell, 6 runs (12 atoms, 192 k-points): from 7 s (2 steps) to 12 s (3 steps) on 16 vCPUs (AMD EPYC), summing to 55 s.", "r²SCAN single point with band energies, 3 runs (12 atoms, 60 k-points, bands at 32 k-points): 10 to 12 s each on 4 vCPUs (AMD EPYC), summing to 33 s.", "Together these used 17 vCPU-minutes."]}}